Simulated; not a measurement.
{"formula": "La4MgIr", "space_group": "F-43m", "property": "relaxed structure and formation energy", "method": {"name": "r²SCAN", "program": "dft", "known_error": "On alloys and other crystals with few anions or none in our tests, it missed measured formation enthalpies by 0.05 eV per atom and volumes by 1.5% on average. Its competing phases and elements may have used one too. Put on one zero, their energies agreed within 0.13 meV per atom in nine of ten, but about one magnetic run in fifty ended in another state."}, "notes": ["A learned potential took the relaxation's first steps, and DFT finished it. No distortion of lower symmetry was looked for, except any that an order of spins or orbitals brings, so the crystal may be unstable against one.", "The values with spin–orbit coupling rest on a further run, with no atom moved. All the others leave it out.", "The hull is built from a list of measured and predicted phases of these elements, in the same method. Most of those were relaxed by a learned potential and then loosely by DFT, which in a few left the potential's cell as it was.", "In our tests the cohesive energies of 22 transition metals missed by 0.4 eV per atom on average, and a compound carries its elements' errors in proportion.", "The states at the Fermi level are averaged over about 0.1 eV.", "A label such as La1 counts that element's sites, in the structure's order.", "The formation energy is relative to double hcp La, hcp Mg and fcc Ir.", "Our list of phases has no other structure of this formula, so none was compared."], "values": {"formation_energy_eV_per_atom": -0.428, "energy_above_hull_meV_per_atom": 0, "cohesive_energy_eV_per_atom": 4.52, "band_gap_eV": 0.0, "states_at_fermi_level_per_eV_per_atom": 0.82, "unenhanced_sommerfeld_coefficient_mJ_per_K2_per_mol_of_atoms": 1.94, "density_g_per_cm3": 6.85, "volume_Å3_per_atom": 31.21, "magnetic_order": "none", "formation_energy_with_spin_orbit_eV_per_atom": -0.42, "band_gap_with_spin_orbit_eV": 0.0, "states_at_fermi_level_with_spin_orbit_per_eV_per_atom": 0.81, "dimensions_of_bonding": 3, "is_polar": false, "nearest_neighbours_Å": {"La–Ir": 2.95, "Mg–Mg": 3.17, "La–Mg": 3.52}, "neighbours": {"La1": "3 Ir at 2.95 Å, 9 La (3 at 3.65, 3 at 3.87 and 3 at 3.88 Å) and 3 Mg at 3.71 Å", "La2": "2 Mg at 3.52 Å, 2 Ir at 3.65 Å and 10 La (2 at 3.65, 4 at 3.81 and 4 at 3.88 Å)", "La3": "2 Ir at 2.95 Å (153° apart), 2 Mg at 3.72 Å and 10 La (4 at 3.81, 4 at 3.84 and 2 at 3.88 Å)", "Mg": "3 Mg at 3.17 Å and 9 La (3 at 3.52, 3 at 3.71 and 3 at 3.72 Å) [icosahedron]", "Ir": "9 La (6 at 2.95 and 3 at 3.65 Å)"}, "lowest_mixture_of_other_formulas": [{"formula": "La23Mg4Ir7", "space_group": "P6_3mc", "share_of_atoms": 0.809, "formation_energy_eV_per_atom": -0.495, "structure_is_from": "the Materials Project"}, {"formula": "La2Mg", "space_group": "I4/mmm", "share_of_atoms": 0.143, "formation_energy_eV_per_atom": -0.085, "structure_is_by_analogy": true}, {"formula": "LaMg", "space_group": "Pm-3m", "share_of_atoms": 0.048, "formation_energy_eV_per_atom": -0.125, "structure_is_from": "the Materials Project"}], "energy_above_that_mixture_meV_per_atom": -9}, "structure": {"cell": {"a": 14.417}, "sites": [["La", "16e", 0.0949, 0.0949, 0.0949], ["La", "24f", 0.3098, 0, 0], ["La", "24g", 0.5615, 0.25, 0.25], ["Mg", "16e", 0.3278, 0.3278, 0.3278], ["Ir", "16e", 0.891, 0.891, 0.891]], "relaxed_in": "r²SCAN", "before_relaxation": {"source": "a calculated one from the Materials Project", "space_group": "F-43m", "cell": {"a": 14.415}, "sites": [["La", "16e", 0.0948, 0.0948, 0.0948], ["La", "24f", 0.3099, 0, 0], ["La", "24g", 0.5616, 0.25, 0.25], ["Mg", "16e", 0.328, 0.328, 0.328], ["Ir", "16e", 0.8909, 0.8909, 0.8909]]}}, "notes_on_the_results": {"notes": ["The relaxed crystal is itself among the listed phases, one from the Materials Project, and the Materials Project or the COD lists a sample in its space group.", "No lower state came from starting with parallel or opposed spins."]}, "run_times": {"relaxation_and_ground_state": ["r²SCAN single point, 2 runs (24 atoms): 38 s (4×4×4 k-mesh, light settings) and 65 s (16 k-points, spin-polarised) on 4 vCPUs (AMD EPYC).", "r²SCAN single point, 19 runs: from 23 s (24 atoms, 4×4×4 k-mesh, spin-polarised, light settings) to 2.3 min (48 atoms, 32 k-points, spin-polarised, light settings) on 16 vCPUs, summing to 16 min.", "r²SCAN relaxation (24 atoms, 4×4×4 k-mesh, 5 steps): 29 s on 16 vCPUs (AMD EPYC).", "r²SCAN single point with band energies (24 atoms, 4×4×4 k-mesh, bands at 32 k-points): 40 s on 16 vCPUs (AMD EPYC).", "r²SCAN single point with density of states (24 atoms, 3×3×3 k-mesh, 6×6×6 k-mesh for the density of states): 17 s on 16 vCPUs (AMD EPYC).", "r²SCAN+SOC single point with density of states (24 atoms, 3×3×3 k-mesh, 6×6×6 k-mesh for the density of states): 3.1 min on 16 vCPUs (Intel Xeon).", "Together these used 5.7 vCPU-hours."]}}